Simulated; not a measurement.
{"formula": "Zr6Ga2Al", "space_group": "P-62m", "property": "magnetic ground state among collinear orders", "method": {"name": "r²SCAN", "program": "dft", "known_error": "On metals with no moment on V to Ni or in an f shell in our tests, it told rightly whether a magnet has a net moment or is an antiferromagnet in 4 of 7, gave moments to 7 of 18 that have no magnetic order, and made weak magnets' moments several times too large. Its competing phases and elements may have used any of our builds. Put on one zero, their energies agreed within 0.13 meV per atom in nine of ten, but about one magnetic run in fifty ended in another state."}, "notes": ["The moments are spins alone, and a site's is that within a sphere whose radius is about 0.4 of its atom's shortest bond.", "A label such as Zr2 counts that element's sites, in the structure's order."], "caution": "Some of these results are doubtful; see the notes after them.", "structure": {"cell": {"a": 7.568, "c": 3.808}, "sites": [["Zr", "3f", 0.2674, 0, 0], ["Zr", "3g", 0.598, 0, 0.5], ["Ga", "2c", "1/3", "2/3", 0], ["Al", "1b", 0, 0, 0.5]], "relaxed_in": "r²SCAN", "starting_structure": "a calculated one from the Alexandria database"}, "values": {"magnetic_order": "antiferromagnetic", "kind_of_order_is_decided_in_this_method": true, "net_moment_μB_per_formula_unit": 0.0, "site_moments_μB": {"Zr2": [0.37, -0.37, 0.33, -0.33]}, "list_of_orders": [{"order": "the ground state's order (spins opposed in all of the Zr2–Zr2 pairs at 3.80 Å and 2/3 at 4.00 Å)", "energy_meV_per_magnetic_atom": -12.7}, {"order": "spins opposed in all of the Zr2–Zr2 pairs at 3.80 Å and none at 4.00 Å (0.2 μB on Zr)", "energy_meV_per_magnetic_atom": -1.5}, {"order": "parallel spins (no moment on Zr)", "energy_meV_per_magnetic_atom": 0}]}, "ground_state": {"method": "r²SCAN", "program": "dft", "energy_above_hull_meV_per_atom": 59}, "notes_on_the_results": {"notes": ["By their coarse meshes of k-points, the list's energies can be several meV off.", "Spins are opposed in all of the Zr2–Zr2 pairs at 3.81 Å and in 2/3 at 4.00 Å. DFT often gives a metal weak moments that the real one lacks, so this one's may not be real.", "This is the lowest state found from eight collinear starts. The list's distances and energies, per magnetic atom, are from rougher runs with fewer k-points, on the structure relaxed from parallel spins. With the two compared states relaxed and with the full k-points, this state lies 13.9 meV per magnetic atom below parallel spins. The atoms that count as magnetic here are half of the Zr."]}}